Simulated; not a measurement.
{"formula": "Na2AuSb", "space_group": "Cmcm", "property": "point defect", "of": {"defect": "Sb vacancy"}, "method": {"name": "HSE06 supercell at one k-point, with the atoms held where r²SCAN+rVV10 left them after a search in PBEsol, and corrected for its size", "program": "VASP 6.6.1, with our DFT code for the band gap and the permittivities, and pydefect 0.10.1 for the correction", "known_error": "Seven anion vacancies' levels were 0.5 eV from measured ones on average."}, "notes": ["Charges from +3 to −3 were calculated, in a supercell of 48 atoms whose images lie 10.9 Å apart. There, at one mean-value k-point, away from Γ, VASP relaxed 16 defect structures with PBEsol, and then, with r²SCAN+rVV10, the best at each charge that the defect held. A relaxation stops, often at its first step in the second functional, once it is predicted to gain under 4 meV more in the first or 8 meV in the second, and that gain is counted. One that runs out of steps may have up to 50 meV left. The size correction (after Kumagai and Oba) uses a static permittivity of 11 to 29 by axis.", "A shallow level's depth isn't the hybrid's own, since the model takes its mass and permittivity from the study in r²SCAN.", "The remaining notes are on the crystal's structure and ground state.", "Without spin–orbit coupling, a narrow gap in r²SCAN+rVV10 of a compound of Sb, Te, Hg or Tl can be too wide as well as too narrow.", "With spin–orbit coupling a gap in r²SCAN+rVV10 is usually too narrow, so it needn't be nearer the real one than the gap without."], "values": {"host_band_gap_eV": 0.67, "stable_charges": [1, 0], "transition_levels": [{"charges": "+1/0", "above_valence_band_eV": 0.67, "below_conduction_band_eV": 0.0, "kind": "shallow donor"}]}, "structure": {"cell": {"a": 9.181, "b": 7.519, "c": 5.82}, "sites": [["Na", "8g", 0.1784, 0.3365, 0.25], ["Au", "4a", 0, 0, 0], ["Sb", "4c", 0, 0.7019, 0.25]], "relaxed_in": "r²SCAN+rVV10", "starting_structure": "a measured one from the Crystallography Open Database"}, "ground_state": {"method": "r²SCAN+rVV10", "program": "our DFT code", "energy_above_hull_meV_per_atom": 0, "magnetic_order": "none"}, "notes_on_the_results": {"notes": ["VASP then ran HSE06 on two of the defect's structures and on the perfect cell, with the atoms held. Those are the states that were stable in r²SCAN or might become so, and the hybrid hasn't tested any other charge. The valence-band top is the perfect cell's highest level, moved by r²SCAN's step from its k-point to the true top, and the gap of 0.7 eV is HSE06's by our DFT code. These values leave out spin–orbit coupling, which narrows the ground state's gap by 0.15 eV.", "As the Fermi level rises through the gap, the defect's charge goes from +1 to 0. (+1/0) is shallow: no deeper state of its electron was found, and a hydrogen-like model with a calculated band mass of 0.25 free-electron masses binds it by under 0.01 eV. No negative state was found to be stable in the gap.", "Counting from the valence-band top, the study from r²SCAN+rVV10's energies, in the same gap, has (+1/0) shallow, under 0.01 eV from the conduction-band bottom by a hydrogen-like model.", "At a charge of +1, its 2 nearest Au (at first 2.67 Å away) move about 0.15 Å inwards, and its 4 nearest Na (at first 3.12 to 3.20 Å away) move by up to 0.1 Å outwards and 0.2 Å inwards."]}, "run_times": {"this_property": ["Our DFT code, r²SCAN single point, 2 runs (8 atoms): 9 s (48 k-points) and 17 s (192 k-points) on 4 vCPUs (Intel Xeon).", "Our DFT code, r²SCAN single point with band energies, 2 runs (8 atoms, 120 k-points): 19 s (bands at 64 k-points) and 23 s (bands at 118 k-points) on 4 vCPUs (AMD EPYC).", "Our DFT code, HSE06 single point with band energies (8 atoms, 105 k-points, bands at 7 k-points): 1.9 min on 16 vCPUs (AMD EPYC).", "Our DFT code, r²SCAN single point with band energies (8 atoms, 108 k-points, bands at 4 k-points): 11 s on 4 vCPUs (AMD EPYC).", "Our DFT code, r²SCAN DFPT Γ-point phonons, permittivity and Born charges with their ground state (8 atoms, 192 k-points, 1,200-point k-mesh for the density and further k-points of its own for the field's response): 1.8 min on 16 vCPUs (AMD EPYC).", "pydefect, finite-size charge corrections, 20 runs: 2 to 4 s each on 4 vCPUs, summing to 42 s.", "Its runs, timed or not, include those on the perfect crystal, and the semilocal search for the defect's structures."]}}